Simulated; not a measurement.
{"formula": "Cs2SrCdSb2", "space_group": "Pmc2_1", "property": "spin–orbit splittings at the band edges", "method": {"name": "r²SCAN with spin–orbit coupling", "program": "dft", "known_error": "In our tests on 11 semiconductors with no atom heavier than tellurium, r²SCAN's split-off energies were typically 5% under the measured ones (in Carrier and Wei, arXiv:cond-mat/0403409), while its gaps are usually too narrow, and its spin splittings have had only one test against measurement (Sakano et al., arXiv:1205.3005)."}, "notes": ["The bands, and so the gap, were made self-consistent with spin–orbit coupling, with no atom moved.", "The remaining notes are on the crystal's structure and ground state.", "Without spin–orbit coupling, a narrow gap in r²SCAN+rVV10 of a compound of Sb, Te, Hg or Tl can be too wide as well as too narrow.", "With spin–orbit coupling a gap in r²SCAN+rVV10 is usually too narrow, so it needn't be nearer the real one than the gap without."], "values": {"r²SCAN_gap_without_the_coupling_eV": 0.75, "r²SCAN_gap_with_the_coupling_eV": 0.61, "valence_spin_splitting_meV": 12, "valence_spin_splitting_coefficient_α_eV_Å": 0.46, "conduction_spin_splitting_meV": 5, "conduction_spin_splitting_coefficient_α_eV_Å": 0.41}, "structure": {"cell": {"a": 5.084, "b": 10.579, "c": 8.264}, "sites": [["Cs", "2a", 0, 0.1597, 0], ["Cs", "2b", 0.5, 0.075, 0.3123], ["Sr", "2a", 0, 0.4639, 0.3233], ["Cd", "2b", 0.5, 0.3366, 0.6733], ["Sb", "2a", 0, 0.2138, 0.5735], ["Sb", "2b", 0.5, 0.3997, 0.0405]], "relaxed_in": "r²SCAN+rVV10", "starting_structure": "a calculated one, made by putting other elements into a structure from the Materials Project or the Crystallography Open Database and relaxing it with the learned potential PET-OMat"}, "ground_state": {"method": "r²SCAN+rVV10", "program": "dft", "energy_above_hull_meV_per_atom": 1, "magnetic_order": "none"}, "notes_on_the_results": {"notes": ["Without the coupling, the valence edge at Γ has three levels within 298 meV. With it, the second pair of levels there lies 181 meV lower than the first, and the third 656 meV lower. The closest fit to one threefold level has a split-off energy of 521 meV. That doesn't count as a value, since without the coupling another level lies 617 meV lower, and the coupling here may be strong enough to mingle the two.", "Without the coupling, the conduction edge isn't a threefold level that lies clear of the other bands, so it gets no split-off energy.", "Spins at the valence edge: the band's two branches lie 12 meV apart. The edge lies 0.013 Å⁻¹ from Γ, where time reversal makes them meet, and 3.3 meV higher than the band there. Near Γ they part by 2αk, with a linear coefficient α of 0.46 eV Å along [1 0 0] and next to nothing across it. The spins keep mostly to one axis, along [0 1 0]. Their component along it makes up 100% of their squared length, with each direction of k weighted by its splitting squared. Rashba's pattern makes up 46% of the spins' squared length, with the same weights.", "Spins at the conduction edge: the band's two branches lie 5.3 meV apart. The edge lies 0.006 Å⁻¹ from Γ, where time reversal makes them meet, and 1.4 meV lower than the band there. Near Γ they part by 2αk, with a linear coefficient α of 0.41 eV Å along [1 0 0], 0.13 along [0 1 0], and next to nothing at right angles to both. The spins keep mostly to one axis, along [0 1 0]. Their component along it makes up 91% of their squared length, with each direction of k weighted by its splitting squared. Rashba's pattern makes up 78% of the spins' squared length, with the same weights."]}, "run_times": {"this_property": ["r²SCAN single point, 2 runs (12 atoms): 14 s (24 k-points) and 31 s (96 k-points) on 4 vCPUs (Intel Xeon).", "r²SCAN single point with band energies (12 atoms, 48 k-points, bands at 90 k-points): 17 s on 16 vCPUs (AMD EPYC).", "r²SCAN single point with band energies (12 atoms, 48 k-points, bands at 4 k-points): 22 s on 4 vCPUs (Intel Xeon).", "r²SCAN+SOC single point with band energies (12 atoms, 36 k-points, with a search for the band edges over many further k-points): 2.3 min on 16 vCPUs (Intel Xeon).", "Together these used 46 vCPU-minutes."]}}